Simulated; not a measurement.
{"formula": "Cu2Si0.25Ge0.75Se3", "space_group": "Cc", "property": "random alloy", "of": {"alloy": "Cu2Si1-xGexSe3", "x": 0.75}, "method": {"name": "r²SCAN on a special quasirandom cell of 96 atoms, at 0 K and without the entropy of mixing; the gap is HSE06's without spin–orbit coupling, self-consistent on one k-point, plus what a dense mesh adds in the end members, and with degenerate band edges averaged", "program": "The DFT code, and icet 4.0 for the arrangement", "known_error": "In our tests on 80 compounds of Cu or Ag, HSE06 missed the measured gap by 0.35 eV on average, and was usually too narrow."}, "notes": ["In our tests two codes' mixing energies differed by up to 1.3 meV per atom, which here would be 0.04 eV in the interaction parameter.", "The cell holds only 4 Si atoms, so it is a rough stand-in for a random alloy, above all for the bowing.", "The distances are means over each shared site's 4 nearest atoms.", "Coordinates of k are in the reciprocal axes of the conventional cell."], "values": {"band_gap_eV": 0.62, "band_gap_with_spin_orbit_eV": null, "gap_type": "direct", "valence_top_at": "Γ", "conduction_bottom_at": "Γ", "gaps_to_the_conduction_edge_at_other_points_eV": {"zone-boundary point k = (0, 1, 0)": 0.98}, "bowing_at_this_x_eV": 0.38, "end_members_gaps_in_this_structure_eV": {"Cu2SiSe3": 1.4, "Cu2GeSe3": 0.46}, "mixing_energy_meV_per_atom": 0.3, "interaction_parameter_eV_per_shared_site": 0.008, "formation_energy_eV_per_atom": -0.309, "density_g_per_cm3": 5.52, "volume_Å3_per_atom": 21.33, "volume_above_vegards_law_percent": 0.0, "mean_nearest_neighbour_distances_Å": {"Si–Se": 2.33, "Ge–Se": 2.43}}, "structure": {"cell": {"a": 6.759, "b": 11.798, "c": 6.79, "beta": 109.04}, "sites": [["Cu", "4a", 0, 0.0847, 0], ["Cu", "4a", 0.0111, 0.2528, 0.5025], [{"Si": 0.25, "Ge": 0.75}, "4a", 0.0235, 0.4134, 0.0204], ["Se", "4a", 0.3904, 0.4151, 0.1265], ["Se", "4a", 0.3817, 0.0832, 0.1344], ["Se", "4a", 0.3859, 0.2478, 0.6306]], "relaxed_in": "r²SCAN", "starting_structure": "one between the relaxed Cu2SiSe3 and Cu2GeSe3, both begun in the structure of Cu2SiSe3, which is a calculated one from the Materials Project"}, "ground_state": {"method": "r²SCAN", "program": "dft", "energy_above_hull_meV_per_atom": 18}, "notes_on_the_results": {"notes": ["The gap with spin–orbit coupling has no value, since an end member's gap in r²SCAN is too narrow for the coupling's change to be told. Taken as it stands, the coupling's change of −0.01 eV would give 0.61 eV.", "Among measured and predicted phases the hull is of Cu3GeSe4 (I-42m), Cu3SiSe4 (I-42m), SiSe2 (P2_1/c) and Ge, and lies 18 meV per atom below the end members in this structure, from which the mixing energy is taken.", "The structure is the supercell's average, in Cu2SiSe3's symmetry, and the atoms lie up to 0.11 Å from its sites. A learned potential took the relaxation's first steps, and DFT finished it.", "The formation energy is relative to fcc Cu, diamond Ge, diamond Si and trigonal Se.", "The SiSe₂ on the hull lies 9 meV per atom below a measured form, which is in space group Ibam (COD 2107125)."]}, "run_times": {"this_property": ["r²SCAN single point, 3 runs (12 atoms): from 42 s (180 k-points) to 62 s (192 k-points) on 4 vCPUs (Intel Xeon), summing to 2.5 min.", "r²SCAN relaxation (12 atoms, 80 k-points, 4 steps): 22 s on 4 vCPUs (AMD EPYC 9R45).", "r²SCAN single point with band energies, 2 runs (12 atoms, 96 k-points): 18 s (bands at 5 k-points) and 78 s (bands at 150 k-points) on 4 vCPUs.", "The learned potential PET-MAD, first guess at the structure, which DFT may not use (12 atoms): 15 s on 4 vCPUs (Intel Xeon).", "r²SCAN single point, 6 runs (12 atoms): from 13 s (60 k-points, light settings) to 53 s (180 k-points) on 4 vCPUs (AMD EPYC), summing to 3.1 min.", "r²SCAN single point, 2 runs (12 atoms): 17 s (192 k-points) and 28 s (360 k-points) on 16 vCPUs (AMD EPYC).", "r²SCAN relaxation, 2 runs (5 steps): 16 s (12 atoms, 80 k-points) and 4.1 min (96 atoms, 2×2×2 k-mesh) on 16 vCPUs (AMD EPYC).", "r²SCAN single point with band energies, 5 runs: from 18 s (12 atoms, 192 k-points, bands at 15 k-points) to 43 s (12 atoms, 192 k-points, bands at 270 k-points) on 16 vCPUs (AMD EPYC), summing to 2.4 min.", "r²SCAN single point with band energies, 2 runs (12 atoms, 8 k-points, bands at 5 k-points): 12 to 13 s each on 4 vCPUs (AMD EPYC).", "The learned potential PET-MAD, relaxations of the shaken end members, with the choice of their supercell (96 atoms): 37 s on 4 vCPUs (Intel Xeon).", "HSE06 single point with band energies, 4 runs (12 atoms, bands at 5 k-points): from 30 s (8 k-points) to 63 s (4×4×4 k-mesh) on 16 vCPUs (AMD EPYC), summing to 3.0 min.", "icet and the learned potential PET-MAD, search for a special quasirandom structure, and its relaxation to start DFT from (96 atoms): 54 s on 4 vCPUs (AMD EPYC).", "r²SCAN+SOC single point with band energies, 2 runs (12 atoms, 8 k-points, bands at 5 k-points): 34 to 40 s each on 4 vCPUs (AMD EPYC).", "HSE06 single point with unfolded bands (96 atoms, 1 k-point, bands at 3 k-points): 42 min on 32 vCPUs (AMD EPYC).", "Together these used 26 vCPU-hours.", "Its runs, timed or not, include those on its pure end members."]}}